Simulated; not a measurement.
{"formula": "Ta2V2AuC3", "space_group": "P6_3/mmc", "property": "magnetic ground state among collinear orders", "method": {"name": "r²SCAN", "program": "dft", "known_error": "On metals of V to Ni other than oxides and halides in our tests, it told rightly whether a magnet has a net moment or is an antiferromagnet in 82 of 96, made strong magnets' net moments 14% too large on average, and gave moments to 13 of 22 that have no magnetic order. Its competing phases and elements may have used any of our builds. Put on one zero, their energies agreed within 0.13 meV per atom in nine of ten, but about one magnetic run in fifty ended in another state."}, "notes": ["The moments are spins alone, and a site's is that within a sphere whose radius is about 0.4 of its atom's shortest bond.", "The values with spin–orbit coupling rest on a further run, with no atom moved and the spins started along c. All the others leave it out.", "Plain r²SCAN's moments in the antiferromagnetic metals that we tested were about right where the measured ones are large, but 1 to 2 μB too high where those are about 2 μB or less. Plain r²SCAN also gives moments, small or large, to many metals that have no magnetic order."], "caution": "Some of these results are doubtful; see the notes after them.", "structure": {"cell": {"a": 3.062, "c": 23.515}, "sites": [["Ta", "4f", "1/3", "2/3", 0.0572], ["V", "4e", 0, 0, 0.1564], ["Au", "2c", "1/3", "2/3", 0.25], ["C", "2a", 0, 0, 0], ["C", "4f", "1/3", "2/3", 0.6139]], "relaxed_in": "r²SCAN", "starting_structure": "a calculated one, made by putting other elements into a structure from the Materials Project or the Crystallography Open Database and relaxing it with the learned potential PET-OMat"}, "values": {"magnetic_order": "antiferromagnetic", "kind_of_order_is_decided_in_this_method": false, "net_moment_μB_per_formula_unit": 0.0, "site_moments_μB": {"V": [0.55, -0.55]}, "with_spin_orbit": {"sizes_of_spin_moments_μB": {"V": 0.52}}, "without_it_on_the_same_k_points": {"sizes_of_spin_moments_μB": {"V": 0.53}}, "list_of_orders": [{"order": "parallel spins (0.4 μB on V)", "energy_meV_per_magnetic_atom": 0}, {"order": "the ground state's order (spins opposed in 2/3 of the V–V pairs at 3.06 Å, none at 4.41 Å and none at 7.36 Å)", "energy_meV_per_magnetic_atom": 0.9}, {"order": "spins opposed in none of the V–V pairs at 3.06 Å, none at 4.41 Å and all at 7.36 Å (0.4 μB on V)", "energy_meV_per_magnetic_atom": 4.1}, {"order": "spins opposed in 2/3 of the V–V pairs at 3.06 Å, none at 4.41 Å and all at 7.36 Å", "energy_meV_per_magnetic_atom": 4.9}]}, "ground_state": {"method": "r²SCAN", "program": "dft", "energy_above_hull_meV_per_atom": 40}, "notes_on_the_results": {"notes": ["By their coarse meshes of k-points, the list's energies can be several meV off.", "The magnetic order is undecided, since the lowest states are too close to rank with confidence. One of them has a net moment of 1.0 μB per formula unit, and the values are for another. Spins are opposed in 2/3 of the V–V pairs at 3.06 Å and in none at 4.40 Å. The spins form alternating (100) layers, 2.7 Å apart.", "This is the lowest state found from 11 collinear starts. The list's distances and energies, per V, are from rougher runs with fewer k-points, on the structure relaxed from parallel spins. With the two compared states relaxed and with the full k-points, this state lies 0.7 meV per V below parallel spins. The list leaves out further states, from +5.3 up."]}}